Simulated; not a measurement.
{"formula": "Co4PtIn5", "space_group": "P4/mmm", "property": "electric field gradients and quadrupole couplings", "method": {"name": "r²SCAN", "program": "dft", "known_error": "These runs use the DFT code's usual PAW data, as the ground state did."}, "notes": ["The gradients are for atoms at rest. Vzz is the tensor's principal value of largest size. A coupling is the size of eQVzz/h, for the isotope's tabulated quadrupole moment Q (Stone, IAEA, INDC(NDS)-0833, 2021). A site's number counts its element's sites in the structure's order.", "Spin–orbit coupling is left out, which can move the gradients at and beside Pt and In. In our tests it moved some heavy elements' by next to nothing, and Bi's in Bi₂Se₃ by over half.", "We haven't compared a gradient at Pt with measurement, so the known error doesn't cover it.", "The gradients are those of the magnetic state, whose order, uneven filling of the orbitals or slight distortion can give a site a gradient or an asymmetry that the structure's symmetry forbids. Where it makes a site's atoms differ, the largest is given. An NQR line leaves out the hyperfine field of that order, which would split it.", "The remaining notes are on the crystal's structure and ground state.", "r²SCAN puts the magnetic metals Cr, Fe and Co too low in energy beside many of their compounds, so one that has been made can seem unstable, most of all where that element is among its competing phases.", "r²SCAN can give a metal moments that are too large, or that the real one lacks, and can choose the wrong order."], "caution": "Some of these results are doubtful; see the notes after them.", "structure": {"cell": {"a": 3.157, "c": 15.84}, "sites": [["Co", "2g", 0, 0, 0.2056], ["Co", "2g", 0, 0, 0.4029], ["Pt", "1a", 0, 0, 0], ["In", "1d", 0.5, 0.5, 0.5], ["In", "2h", 0.5, 0.5, 0.1095], ["In", "2h", 0.5, 0.5, 0.3045]], "relaxed_in": "r²SCAN", "starting_structure": "a guess, made by putting other elements into a known structure and scaling its cell"}, "values": {"sites": {"Co1": {"Vzz_1e21_V_per_m2": 1.64, "asymmetry": 0.43, "isotope": "59Co", "quadrupole_coupling_size_MHz": 16.7, "highest_NQR_line_MHz": 3.5}, "Co2": {"Vzz_1e21_V_per_m2": -1.29, "asymmetry": 0.61, "isotope": "59Co", "quadrupole_coupling_size_MHz": 13.1, "highest_NQR_line_MHz": 2.69}, "Pt": {"Vzz_1e21_V_per_m2": 1.95, "asymmetry": 1.0}, "In1": {"Vzz_1e21_V_per_m2": -1.23, "asymmetry": 0.05, "isotope": "115In", "quadrupole_coupling_size_MHz": 23.0, "highest_NQR_line_MHz": 3.84}, "In2": {"Vzz_1e21_V_per_m2": 0.79, "asymmetry": 0.13, "isotope": "115In", "quadrupole_coupling_size_MHz": 14.8, "highest_NQR_line_MHz": 2.46}, "In3": {"Vzz_1e21_V_per_m2": 0.84, "asymmetry": 0.26, "isotope": "115In", "quadrupole_coupling_size_MHz": 15.7, "highest_NQR_line_MHz": 2.59}}}, "ground_state": {"method": "r²SCAN", "program": "dft", "energy_above_hull_meV_per_atom": 237, "magnetic_order": "antiferromagnetic"}, "notes_on_the_results": {"notes": ["At Pt, a coarser mesh of k-points changes the gradient by 15%.", "By Löwdin's projections in the DFT code, Pt's d orbitals hold 9.17 electrons, and dxy + dx²−y² − (dxz + dyz)/2 − dz² is −0.03, with z along the axis of Vzz. These counts move charge from anions to cations, so they compare only between sites with like neighbours, and to about 0.03 electron. A positive imbalance makes Vzz more positive, but uneven p orbitals, which aren't counted, often outweigh it.", "The gradient at Pt is what is left of large parts that cancel.", "At Co1, Co2, In1, In2 and In3, a coarser mesh of k-points may change the gradient by up to a quarter, or by 0.04 × 10²¹ V/m² where it is small.", "Where the asymmetry is near 1, Vzz's sign and axis say little.", "The remaining notes are on the crystal's structure and ground state.", "In its magnetic order, a distortion strains the crystal by up to 1.8%, which is averaged out in the structure that is given."]}, "run_times": {"this_property": ["r²SCAN single point with electric field gradients (20 atoms, 560 k-points, spin-polarised): 2.0 min on 16 vCPUs (Intel Xeon).", "r²SCAN single point with electric field gradients on a coarser k-mesh as a check (20 atoms, 288 k-points, spin-polarised): 76 s on 16 vCPUs (Intel Xeon).", "r²SCAN single point (20 atoms, 288 k-points, spin-polarised): 2.3 min on 16 vCPUs (Intel Xeon).", "Together these used 89 vCPU-minutes."]}}